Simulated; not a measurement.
{"film": "amorphous In–Ga oxide (In:Ga = 1:1)", "defect": "one added H", "method": "Plane-wave PAW DFT in VASP 6.6.1, with the potentials In_d, Ga_d_GW, Zn, O and H, at 450 eV, in a periodic amorphous cell of about 72 metal atoms, made self-consistent at the one k-point (¼, ¼, ¼). Each run begins with a rough one in PBEsol, which in a charged cell gives a BRMIX warning, as it starts from neutral atoms. Every run is a single point at a structure that r²SCAN relaxed in our DFT code, in a cell that a learned potential had quenched. A defect's structure is a minimum from a search about one site. It needn't be the lowest there, nor its charge the stable one. The cell has one defect for about 100 O, and a uniform background cancels any charge. Its O are matched to the perfect film's by the least movement, which also names any vacant site, and a distance from the defect is from the nearest of that site and its H. r²SCAN and LAK are meta-GGAs, and HSE06 is a screened hybrid. A shift is a core electron's binding energy, as XPS sees it, less its element's mean in the perfect cell. An initial-state shift has no hole, and is that of the depth of r²SCAN's 1s level, for the metals too. A shift with the hole comes from the cost in total energy of taking an electron from one atom's O 1s, In 3d, Ga 2p or Zn 2p shell and out of the cell, while the valence electrons relax, without spin, and the atoms and the other core electrons are held. That cost less the 1s level's depth is set against its mean over eight O, or two atoms of that metal, drawn at random from the perfect cell, and the difference is added to the initial-state shift. A defect's cell is aligned with the perfect one on the levels of the half of the atoms that lie furthest from the defect. The atoms described are any hydroxyl's O, the nearest metal to any H on metal and, where electrons are trapped, the nearby metal or pair of metals whose spheres gain most s electrons in r²SCAN. Beside an H, those must also match the metals that hold the electrons in our DFT code. If that leaves no O or no metal, the most changed one is added, which is that within 4 Å whose 1s level the defect moves most, up or down. In, Ga and Zn count as bonded to O within 2.65, 2.35 and 2.5 Å, and to H within 2.45, 2.2 and 2.25, and H to O within 1.3.", "film's_making": "The film is modelled by 8 cubic, periodic and stoichiometric cells of 180 atoms, with no surface and no hydrogen of their own. A learned potential cooled each from a melt, at 10 K/ps from 1,900 to 700 K, at no pressure. r²SCAN relaxed the cells to zero pressure, though a cube keeps a shear stress of about 1 GPa, and aged them: it put a vacancy (neutral, and +2) or a proton at each O, or a hydride beside each metal atom, relaxed, undid that and relaxed again, and kept any form that was over 0.04 eV lower with no O–O or metal–metal bond. A wider search can still find lower ones. A sputtered or ALD film isn't made so, and its structure may differ.", "known_errors": "An initial-state shift can have the wrong sign beside a defect: in our first 450 or so defects, r²SCAN's hole added 0.4 to 1.0 eV at a hydroxyl, and took 0.3 to 1.0 eV from a metal with trapped electrons, 0.2 ± 0.1 from a hydride's metal and 0.1 ± 0.2 from an O beside a vacancy. Beside a charged defect that was alone, with no free carriers, the shifts would be roughly 0.2 eV higher for each positive charge and lower for each negative one, which can be 100% of them, and that isn't added. The few drawn atoms leave the zero of the shifts with a hole unsure by about 0.04 eV, or 8% of a shift of 0.5 eV. In five defects' cells, a cutoff of 600 eV or four k-points moved r²SCAN's shifts by at most 0.01 eV, or 2% of their mean size. Between gases, such shifts were within about 5% of those of PySCF with all electrons, though each metal had only two or three gases. No larger cell was tried, and no second code has repeated a film.", "lab_check": "Against hydroxyls' measured O 1s shifts in eight crystalline hydroxides and oxyhydroxides, r²SCAN's were 14% (0.16 eV) off on average, mostly too small, which passes our bar of 25%. LAK's and HSE06's were 12% off. In amorphous InGaZnO₄, ZnGa₂O₄ and ZnAl₂O₄, seven separations of O 1s from a metal's line, less the same in that metal's own oxide, were 92% (0.23 eV) off in r²SCAN, which misses that bar, though the sources themselves scatter by 0.1 to 0.3 eV. The shifts of metal–metal bonds in GaSe and InSe had the right sign and were 33% too small, but are too few for a test. No shift at a vacancy or a hydride was checked.", "series": "XPS shifts: added H atoms in amorphous In–Ga oxide (In:Ga = 1:1)", "cell": {"name": "cell 7, site 87", "atoms_with_no_defect": "In36 Ga36 O108", "side_Å": 13.26, "film's_density_g/cm³": 6.02}, "charge": "+1", "hydrogen_is": "a hydroxyl", "atoms_within_4_Å_of_the_defect_or_described_below,_by_their_numbers_in_this_cell,_xyz_in_Å": "H 180: 0.00 0.00 0.00; O 99: -0.93 0.23 0.21; O 98: 1.55 0.49 -0.98; Ga 54: -0.82 1.74 1.49; O 139: 1.29 -2.11 0.19; Ga 67: -2.12 -1.27 0.28; Ga 48: 0.30 1.02 -2.28; Ga 49: 1.62 -1.35 -1.44; O 87: 0.10 -1.05 -2.40; O 159: 0.77 2.47 0.96; O 76: -1.32 -2.91 0.02; O 128: -0.68 0.82 3.04; In 19: 2.72 1.70 0.31; In 29: -0.79 -1.42 3.15; O 82: -2.60 -1.26 2.06; O 80: 1.27 -1.22 3.12; O 167: 3.03 0.35 1.89; O 122: -3.28 -1.01 -1.12; In 14: 2.77 -1.72 1.59; O 156: -1.27 1.16 -3.21; O 154: -2.52 2.40 1.33; O 125: 0.61 3.00 -2.17; Ga 66: 0.38 -3.81 0.08", "atoms": [{"line": "O 1s of atom 99", "is": "a hydroxyl's O", "neighbours_(and_how_many_O_each_metal_has)": "Ga at 1.92 Å (4 O), Ga at 1.98 Å (4 O); H at 0.977 Å", "from_the_defect_Å": 0.98, "in_the_perfect_film": "Ga at 1.89 Å (4 O), Ga at 1.89 Å (4 O), Ga at 1.98 Å (5 O)", "moved_from_there_Å": 0.5, "initial-state_shift_in_r²SCAN_eV": 1.05, "of_which_the_change_from_the_perfect_film_eV": 0.86, "shift_with_the_hole_eV": {"r²SCAN": 1.85, "LAK": 1.99, "HSE06": 1.87}}, {"line": "Ga 2p of atom 49", "is": "the most changed metal within 4 Å", "neighbours": "O at 1.82, 1.83, 1.88 and 1.90 Å; nearest metal Ga at 2.84 Å", "from_the_defect_Å": 2.56, "in_the_perfect_film": "O at 1.82, 1.83, 1.86 and 1.88 Å; nearest metal Ga at 2.78 Å", "moved_from_there_Å": 0.12, "initial-state_shift_in_r²SCAN_eV": 0.18, "of_which_the_change_from_the_perfect_film_eV": 0.24, "shift_with_the_hole_eV": {"r²SCAN": 0.19, "LAK": 0.17, "HSE06": 0.19}}], "other_atoms_within_4_Å": {"columns": "the atom (and its neighbours), its distance from the defect in Å, its initial-state shift in r²SCAN, and the change in that from the perfect film, in eV", "rows": ["O 98 (InGa2) 1.90 0.08 0.45", "Ga 54 (4 O) 2.43 -0.19 0.21", "O 139 (InGa2) 2.48 0.21 0.07", "Ga 67 (4 O) 2.49 0.14 0.14", "Ga 48 (5 O) 2.51 0.13 0.15", "O 87 (InGa2) 2.62 -0.12 0.11", "O 159 (InGa2) 2.76 -0.27 0.14", "O 76 (Ga3) 3.19 0.05 0.04", "O 128 (InGa2) 3.22 -0.28 0.00", "In 19 (6 O) 3.22 -0.38 0.19", "In 29 (5 O) 3.54 0.08 0.04", "O 82 (In2Ga) 3.54 -0.12 0.14", "O 80 (In3Ga) 3.58 -0.04 -0.04", "O 167 (In2Ga) 3.59 -0.25 0.08", "O 122 (InGa2) 3.61 0.34 0.19", "In 14 (5 O) 3.62 -0.21 -0.04", "O 156 (In2Ga) 3.65 0.13 0.13", "O 154 (In2Ga) 3.73 -0.08 0.15", "O 125 (Ga3) 3.76 -0.06 0.18", "Ga 66 (5 O) 3.83 -0.12 -0.01"]}, "initial-state_shifts_in_r²SCAN_of_the_cell's_107_O_other_than_a_hydroxyl's": {"mean_change_from_the_perfect_film_of_the_13_within_4_Å_eV": 0.13, "greatest_eV": {"here": 1.08, "at_the_same_sites_in_the_perfect_film": 1.08}, "number_over_+0.8_eV": {"here": 2, "at_the_same_sites_in_the_perfect_film": 2}}, "rough_addition_to_the_shifts_beside_the_defect_if_it_were_alone,_with_no_background_or_free_carriers,_as_a_point_charge_in_the_film's_calculated_static_permittivity_eV": 0.2, "mean_seconds_for_one_hole_on_16_vCPUs,_with_the_last_two_starting_from_r²SCAN's_orbitals": {"the start in PBEsol": 311, "r²SCAN": 511, "LAK": 640, "HSE06": 2784}, "run_times": ["r²SCAN ground state, with core levels and field gradients, in VASP, 2 runs (180 to 181 atoms): 663 to 722 s each on 16 vCPUs (AMD EPYC, Intel Xeon).", "single points with a core hole in r²SCAN, then LAK, then HSE06, in VASP, 2 runs (181 atoms): 3,948 to 4,548 s each on 16 vCPUs (AMD EPYC).", "LAK ground state, with core levels and field gradients, in VASP (181 atoms): 566 s on 16 vCPUs (AMD EPYC).", "HSE06 ground state, with core levels and field gradients, in VASP (181 atoms): 2,727 s on 16 vCPUs (AMD EPYC)."]}